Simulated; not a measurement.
{"formula": "Rb3AlS3", "space_group": "C2/m", "property": "Bader charges", "method": {"name": "r²SCAN+rVV10, with Bader's analysis of the density", "program": "our DFT code", "known_error": "In our tests on over 100 crystals, our DFT code's and VASP's mean charges of an element differed by 0.01 e in the median, and by about 0.3 e at most, in perchlorates, where our DFT code's match a calculation with all the electrons."}, "notes": ["Sites are numbered by element in the order of the structure's list, and are given only where an element's atoms differ by 0.05 e or more.", "A Bader charge is not an oxidation state: in a salt it's usually smaller, and in an alloy it also counts how the atoms share the space.", "Our own script averages the atoms' charges, and gives any maximum of the density on a bond between two like atoms of a non-metal or metalloid to those atoms.", "The remaining notes are on the crystal's structure and ground state.", "The gap in r²SCAN+rVV10 is typically 20 to 30% too narrow, by our tests."], "values": {"mean_charges_e": {"Rb": 0.81, "Al": 2.33, "S": -1.58}, "charges_of_unlike_sites_e": {"S1": -1.62, "S2": -1.56}, "mean_basin_volumes_Å3": {"Rb": 29.3, "Al": 5.3, "S": 39.9}}, "structure": {"cell": {"a": 8.707, "b": 13.052, "c": 7.788, "beta": 103.65}, "sites": [["Rb", "4g", 0, 0.1789, 0], ["Rb", "4h", 0, 0.2599, 0.5], ["Rb", "4i", 0.3866, 0, 0.1472], ["Al", "4i", 0.1611, 0, 0.6476], ["S", "4i", 0.1028, 0, 0.3416], ["S", "8j", 0.2141, 0.3599, 0.2284]], "relaxed_in": "r²SCAN+rVV10", "starting_structure": "a calculated one, made by putting other elements into a structure from the Materials Project or the Crystallography Open Database and relaxing it with the learned potential PET-OMat"}, "ground_state": {"method": "r²SCAN+rVV10", "program": "our DFT code", "energy_above_hull_meV_per_atom": 0, "magnetic_order": "none"}, "run_times": {"this_property": ["Our DFT code, r²SCAN+rVV10 single point with Bader charges (14 atoms, 96 k-points): 8 s on 16 vCPUs (AMD EPYC)."]}}